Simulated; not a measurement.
{"formula": "Cu6GaO8", "space_group": "Fm-3m", "property": "electron–phonon coupling and superconductivity", "method": {"name": "An attempt at harmonic phonons and their coupling to the electrons by linear response in r²SCAN, without spin–orbit coupling, and then at the isotropic Eliashberg equations, with an assumed μ* of 0.13, the conventional value (arXiv:cond-mat/9604124), which we take at the phonons' root mean square energy", "program": "dft", "known_error": "In our tests on 39 superconductors it gave 0.3 to 5.5 times the measured transition temperature, and typically 1.3 times, on 20 its λ was typically 1.5 times the value inferred from experiment, and a few metals that hardly superconduct, or don't, got transitions of up to 12 K."}, "notes": ["The remaining notes are on the crystal's structure and ground state.", "Without a U, r²SCAN can turn an insulating oxide or halide with moments into a metal.", "r²SCAN can give a metal moments that are too large, or that the real one lacks, and can choose the wrong order."], "caution": "Some of these results are doubtful; see the notes after them.", "values": {"electron_phonon_coupling_lambda": null, "superconducting_temperature_K": null}, "structure": {"cell": {"a": 9.011}, "sites": [["Cu", "24d", 0, 0.25, 0.25], ["Ga", "4a", 0, 0, 0], ["O", "32f", 0.1386, 0.1386, 0.1386]], "relaxed_in": "r²SCAN", "starting_structure": "a calculated one, made by putting other elements into a structure from the Materials Project or the Crystallography Open Database and relaxing it with the learned potential PET-OMat"}, "ground_state": {"method": "r²SCAN", "program": "dft", "energy_above_hull_meV_per_atom": 68, "magnetic_order": "ferrimagnetic", "kind_of_order_is_decided_in_this_method": false}, "notes_on_the_results": {"notes": ["No value is given. The ground state has moments, which a run in PBEsol didn't keep, and this calculation is of the crystal without them.", "The run for the linear response has 14.0 times as many states at the Fermi level as the ground state's, so its coupling could be that of another state. Relaxed again, its volume is 0.5% smaller. The run's numbers follow all the same. They may be far off.", "The DFT code relaxed the crystal again in r²SCAN, where its volume is 0.5% smaller. Linear response gave its harmonic phonons and their coupling to the electrons, on a mesh that stands for a supercell 13 Å wide. The electrons' smearing of 0.4 eV, with which the phonons were calculated, can hide a weak charge-density wave. For the sums over the Fermi surface, the phonons and their coupling were interpolated onto a much denser mesh.", "Coupling: λ = 0.58, with 0.62 states per eV per atom at r²SCAN's Fermi level. The density of states is averaged over much less than 0.1 eV, and a mean over that range differs from it. The phonons that couple have a logarithmic mean of 18.6 meV and a root mean square of 37.6 meV, so λ⟨ω²⟩ = 826 meV². That product goes inversely as the mass of the atoms that move, so it weighs light atoms most, and compares the strength of scattering only between crystals of like masses. The highest phonon is 76.8 meV.", "Phonons under 20.6 meV give half of λ. By wavevector, the 36% of the zone that couples most strongly gives half. The three lowest of the 45 branches give 35%. By the atoms that move, Cu gives 0.28, Ga gives 0.03 and O gives 0.27.", "Transition: the isotropic Eliashberg equations give 2.2 K with an assumed repulsion of μ* = 0.13 at the phonons' root mean square energy, 3.5 K with 0.10 and 1.3 K with 0.16. McMillan's formula gives 3.1 K, and Allen and Dynes's 3.2 K.", "The anisotropic equations, which let the gap vary over the Fermi surface as it can in a clean crystal, and follow the density of states away from the Fermi level, give 3.1 K. At a quarter of that temperature, the middle 90% of the states at the Fermi level have gaps of 0.28 to 0.58 meV, a spread of 65% of their mean.", "The coupling makes the electrons 1 + λ = 1.58 times as heavy, and with that their heat capacity over the temperature is γ = 34.85 mJ/(mol K²) per formula unit. The bands alone give a plasma energy of E = 2.3 eV and a Fermi speed of v = 0.19 × 10⁶ m/s, in the mean over directions. Without defects, the London penetration depth is then ħc√(1 + λ)/E = 110 nm. Mitrović's fit gives a superconducting gap of Δ = 0.339 meV for the isotropic transition, and so a coherence length of ħv/(πΔ(1 + λ)) = 75.9 nm.", "With an eighth of the points on the mesh for the Fermi surface, λ comes out within 1%, and the transition within 0.1 K. The full mesh's density of states is within 3% of the converged one. The phonons' own mesh wasn't refined.", "The Fermi level lies on a narrow peak, where the density of states is 40% above its mean over about 0.2 eV either way. The smeared phonons don't feel that peak, and scattering would wash it out, so λ may be too high.", "The remaining notes are on the crystal's structure and ground state.", "The magnetic order is undecided, since most of the net moment is that of Cu spins, alone or in chains or layers, on which the other spins' couplings largely cancel, and no order was obtained that differs only in that these alternate.", "In its magnetic order, a distortion strains the crystal by up to 2.1% and shifts atoms by up to 0.08 Å, which is averaged out in the structure that is given."]}, "run_times": {"this_property": ["r²SCAN single point, 2 runs (15 atoms): 6 s (4×4×4 k-mesh) and 12 s (8×8×8 k-mesh) on 4 vCPUs (AMD EPYC).", "r²SCAN relaxation (15 atoms, 6×6×6 k-mesh, 5 steps): 12 s on 4 vCPUs (AMD EPYC).", "r²SCAN DFPT electron–phonon coupling with its ground state, Boltzmann resistivity and Eliashberg equations (15 atoms, 6×6×6 k-mesh, 2×2×2 q-mesh, 14×14×14 fine k- and q-mesh): 8.2 min on 60 vCPUs (Intel Xeon).", "Together these used 8.2 vCPU-hours."]}}